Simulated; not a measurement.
{"formula": "RbOH", "space_group": "Cmc2_1", "property": "electronic permittivity and Born charges", "method": {"name": "HSE06 perturbation theory, with the ions held, on the structure from r²SCAN", "program": "dft", "known_error": "In our tests of HSE06 on 19 crystals without moments, the electronic permittivity was typically 2% from the measured one, and at worst 35% too low, but no tested crystal was molecular or hydrogen-bonded."}, "notes": ["The indices and the reflectance, at normal incidence, hold well below the gap and above the vibrations, and the polarisability is by Clausius and Mossotti's relation. A single permittivity is a mean over directions, and the single index and the reflectance follow from the mean electronic permittivity. The principal indices are listed lowest first, and the birefringence is their spread.", "Tensors have x along a and y in the plane of a and b, and a Born tensor is that of the atom at its site's listed position, with a row for each direction of the field.", "The structure's stability wasn't tested in HSE06.", "The remaining notes are on the crystal's structure and ground state.", "The gap in r²SCAN is typically 20 to 30% too narrow, by our tests."], "values": {"electronic_permittivity": 2.41, "refractive_index": 1.55, "principal_refractive_indices": [1.55, 1.55, 1.555], "birefringence": 0.006, "reflectance_below_the_gap": 0.047, "electronic_polarisability_Å3_per_formula_unit": 3.59, "electronic_permittivity_tensor": [[2.4, 0, 0], [0, 2.4, 0], [0, 0, 2.42]], "born_charges_e": [{"site": "Rb", "mean": 1.2, "tensor": [[1.21, 0, 0], [0, 1.2, 0.04], [0, 0, 1.19]]}, {"site": "O", "mean": -1.55, "tensor": [[-1.46, 0, 0], [0, -1.55, -0.08], [0, -0.08, -1.64]]}, {"site": "H", "mean": 0.35, "tensor": [[0.25, 0, 0], [0, 0.35, -0.14], [0, -0.16, 0.45]]}]}, "structure": {"cell": {"a": 4.121, "b": 10.845, "c": 4.217}, "sites": [["Rb", "4a", 0, 0.1381, 0], ["O", "4a", 0, 0.3995, 0.0232], ["H", "4a", 0, 0.4656, 0.8678]], "relaxed_in": "r²SCAN", "starting_structure": "a calculated one from the Materials Project"}, "ground_state": {"method": "r²SCAN", "program": "dft", "energy_above_hull_meV_per_atom": 0, "magnetic_order": "none"}, "run_times": {"this_property": ["HSE06 single point (6 atoms, 36 k-points): 6 s on 16 vCPUs (AMD EPYC).", "HSE06 DFPT permittivity and Born charges with their ground state (6 atoms, 36 k-points, further k-points of its own for the field's response): 15 s on 16 vCPUs (AMD EPYC).", "Together these used 5.6 vCPU-minutes."]}}